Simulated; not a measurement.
{"formula": "Sr3Hg2", "space_group": "P4/mbm", "property": "surface energy and work function", "of": {"face": "(1 1 0)", "termination": "half a plane of Sr, with Sr at 1.18 Å beneath it as cut"}, "method": {"name": "r²SCAN on a slab", "program": "dft", "known_error": "In our r²SCAN tests, work functions were 0.2 eV too low on average and up to 0.7 (37 faces of 16 crystals), and five elements' mean surface energies within 21% of measurement; compounds' are untested."}, "notes": ["The surface stress is rough: in our test on one face of a metal, it went from 0.8 to 1.9 N/m with the mesh and the thickness.", "The cut leaves half of one plane on each side, and a face that ends in a whole plane can have very different values.", "The cut breaks 13.8 Sr–Hg (3.44 to 3.46 Å) and 13.8 Sr–Sr (4.07 Å) bonds per nm², for the two new faces together.", "The slab is bare and stoichiometric. A learned potential (PET-OMat) chose its cut and starting positions, from which r²SCAN relaxed it. A reconstruction may have been missed, and no other thickness was tried.", "The values leave out spin–orbit coupling."], "values": {"surface_energy_J_per_m2": 0.53, "work_function_eV": 2.58, "tensile_surface_stress_averaged_over_directions_N_per_m": 0.4, "outer_atoms_move_out_from_slab_middle_A": {"Sr": -0.03}}, "structure": {"cell": {"a": 8.89, "c": 4.604}, "sites": [["Sr", "2a", 0, 0, 0], ["Sr", "4h", 0.1561, 0.6561, 0.5], ["Hg", "4g", 0.3613, 0.8613, 0]], "relaxed_in": "r²SCAN", "starting_structure": "a calculated one from the Materials Project", "slab": {"atoms": 20, "thickness_A": 12.6, "surface_cell": {"a": 4.6, "b": 12.57, "gamma": 90.0}}}, "ground_state": {"method": "r²SCAN", "program": "dft", "energy_above_hull_meV_per_atom": 5, "magnetic_order": "none"}, "notes_on_the_results": {"notes": ["Another cut of this face gives 0.51 J/m², as the mean of its two sides."]}, "run_times": {"this_property": ["The learned potential PET-OMat, first guess at the structure, which DFT may not use (10 atoms): 12 s on 4 vCPUs (AMD EPYC).", "The learned potential PET-OMat, screening and relaxations of candidate slabs, 4 runs (at most 112 atoms): from 28 s (1 face) to 1.9 min (11 faces) on 16 vCPUs, summing to 4.0 min.", "r²SCAN relaxation in a fixed cell, 5 runs (cell with vacuum): from 31 s (20 atoms, 24 k-points, 4 steps) to 89 s (40 atoms, 16 k-points, 5 steps) on 16 vCPUs (AMD EPYC), summing to 4.5 min.", "r²SCAN single point, 7 runs: from 16 s (10 atoms, 672 k-points) to 93 s (40 atoms, 24 k-points, cell with vacuum) on 16 vCPUs (AMD EPYC), summing to 5.7 min.", "r²SCAN single point, 2 runs (10 atoms): 47 s (660 k-points) and 50 s (576 k-points) on 4 vCPUs (AMD EPYC).", "Together these used 3.9 vCPU-hours.", "These runs were for 5 cuts of its faces together."]}}